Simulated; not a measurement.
{"formula": "Na2ZnSi2O6", "space_group": "Fdd2", "property": "band gap under pressure", "method": {"name": "r²SCAN, from cells of slightly less and more volume with the shape and atoms relaxed, at 0 K", "program": "dft", "known_error": "In our tests of r²SCAN on nine mostly stiff crystals without moments, the gap's dE/d ln V was on average 1.0 eV from the measured one and its dE/dP 7 meV per GPa, though a soft crystal's error per GPa can be many times that."}, "notes": ["The remaining notes are on the crystal's structure and ground state.", "The gap in r²SCAN is typically 20 to 30% too narrow, by our tests."], "caution": "Some of these results are doubtful; see the notes after them.", "values": {"gap_slope_with_pressure_meV_per_GPa": null, "gap_slope_with_log_volume_eV": null, "least_direct_gap_slope_with_log_volume_eV": null, "hydrostatic_bulk_modulus_GPa": 61.2}, "structure": {"cell": {"a": 7.11, "b": 21.394, "c": 7.393}, "sites": [["Na", "16b", 0.0178, 0.1726, 0], ["Zn", "8a", 0, 0, 0.0242], ["Si", "16b", 0.0357, 0.1668, 0.548], ["O", "16b", 0.0275, 0.2677, 0.1326], ["O", "16b", 0.0473, 0.4216, 0.6524], ["O", "16b", 0.0963, 0.1184, 0.7143]], "relaxed_in": "r²SCAN", "starting_structure": "a measured one from the Crystallography Open Database"}, "ground_state": {"method": "r²SCAN", "program": "dft", "energy_above_hull_meV_per_atom": 0, "band_gap_eV": 4.61, "magnetic_order": "none"}, "notes_on_the_results": {"notes": ["With 2% less and more volume (steps of 0.02 in ln V), and the shape and atoms relaxed, the pressure changes by +1.22 and −1.22 GPa, which is a bulk modulus of 61.2 GPa. Each 1% of volume changes a by 0.23%, b by 0.25% and c by 0.53%.", "The r²SCAN gap changes by +41 meV when squeezed and by −52 meV when stretched. Those make no single slope. The squeezed side alone gives a dE/d ln V of −2.04 eV and the stretched side −2.60, and neither counts as a result.", "The least direct gap changes by +88 meV when squeezed and by −109 meV when stretched. Those make no single slope. The squeezed side alone gives a dE/d ln V of −4.42 eV and the stretched side −5.46, and neither counts as a result."]}, "run_times": {"this_property": ["r²SCAN relaxation in a fixed cell, 8 runs (22 atoms, 135 k-points): from 21 s (3 steps) to 49 s (6 steps) on 16 vCPUs (AMD EPYC), summing to 4.1 min.", "r²SCAN single point with band energies, 3 runs (22 atoms, 48 k-points, bands at 28 k-points): 12 to 13 s each on 16 vCPUs (AMD EPYC), summing to 38 s.", "Together these used 76 vCPU-minutes."]}}